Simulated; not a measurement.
{"formula": "AuAsO3", "space_group": "C2/m", "property": "dielectric response", "method": {"name": "r²SCAN perturbation theory, at 0 K", "program": "dft", "known_error": "In our tests against measurements, in r²SCAN, electronic permittivities were typically 5% off (81 crystals)."}, "notes": ["HSE06, or a U, can also open a gap in a crystal that is really a metal, and an insulator's response then doesn't apply to it.", "The remaining notes are on the crystal's structure and ground state.", "The ground state's two gaps alone don't show whether spin–orbit coupling has inverted the bands."], "caution": "The crystal's structure or ground state is in some doubt; see the notes after the results.", "values": {"static_permittivity": null, "electronic_permittivity": null, "ionic_permittivity": null, "refractive_index": null, "principal_refractive_indices": null, "birefringence": null, "reflectance_below_the_gap": null, "electronic_polarisability_Å3_per_formula_unit": null, "static_permittivity_tensor": null, "electronic_permittivity_tensor": null, "born_charges_e": null, "infrared_active_frequencies_cm-1": null, "permittivity_that_each_adds": null, "other_optical_frequencies_cm-1": null, "highest_polar_longitudinal_frequency_cm-1": null}, "structure": {"cell": {"a": 4.976, "b": 8.406, "c": 6.325, "beta": 104.47}, "sites": [["Au", "4g", 0, 0.1719, 0], ["As", "4h", 0, 0.3397, 0.5], ["O", "4i", 0.4386, 0, 0.6721], ["O", "8j", 0.1333, 0.1871, 0.3377]], "relaxed_in": "r²SCAN", "starting_structure": "a calculated one from the Open Quantum Materials Database"}, "ground_state": {"method": "r²SCAN", "program": "dft", "energy_above_hull_meV_per_atom": 57, "magnetic_order": "none"}, "notes_on_the_results": {"notes": ["No permittivity is given. In r²SCAN the crystal has no gap, so it screens a steady field completely.", "The crystal has no gap in r²SCAN, and a separate run found one of 0.34 eV in HSE06. Band gap in HSE06, with spin–orbit coupling: 0.29 eV, against 0.34 eV without it.", "The remaining notes are on the crystal's structure and ground state.", "The ground state's bands, in r²SCAN, touch or overlap only slightly, and that functional can close a real gap."]}}